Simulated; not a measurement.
{"formula": "SnNb2O6", "space_group": "C2/c", "property": "core-level shift in X-ray photoemission", "of": {"line": "Nb 3d", "reference": "niobium, in space group 229"}, "method": {"name": "r²SCAN without spin–orbit coupling, with a core electron taken out of one atom in a supercell of 108 atoms, and the valence electrons relaxed (ΔSCF). Our own script subtracts the reference crystal's result", "program": "VASP 6.6.1, with our DFT code and pydefect 0.10.1 for a charged supercell's images", "known_error": "In our tests on 16 lines of oxides with a gap, 11 shifts were 0.4 to 1.5 eV above the measured ones, by 1.1 on average, and the others, which were Ti's and those of the narrow-gap Bi₂O₂Se, were up to 0.8 below them."}, "notes": ["The hole leaves the supercell charged. The screening part includes a correction of +0.29 eV for its periodic images, with the electrons' permittivity of 5.6 to 7.0 that our DFT code gives in r²SCAN.", "Counted from the valence band's top, as the known error's measurements of such crystals are too, a shift tells as much of that top as of the atom's charge. Counted from the Fermi level, as most spectra are, the line would lie higher by up to that top's real distance from the conduction band. The top is r²SCAN's, whose error differs between kinds of state, so a small shift between two crystals with unlike tops may be the functional's.", "A positive shift is a higher binding energy than the reference's. The initial-state part is from the level's depth in the ground state, and the screening part is positive where the hole is screened less well than in the reference. Satellites, vibrations and surfaces are left out.", "The level's depth is from the crystal's own cell, and the screening part from two runs of the supercell with the same settings, with the hole and without. There the hole's atom is a species of its own, and the others may have softer PAW files.", "The reference was calculated at its measured structure.", "The remaining notes are on the crystal's structure and ground state.", "The gap in r²SCAN is typically 20 to 30% too narrow, by our tests."], "values": {"binding_energy_from_the_valence_band_top_eV": 205.76, "binding_energy_shift_eV": 3.46, "initial_state_part_eV": 2.02, "screening_part_eV": 1.44, "counted_from": "the valence band's top", "reference_counted_from": "the Fermi level"}, "structure": {"cell": {"a": 17.168, "b": 4.892, "c": 5.586, "beta": 91.39}, "sites": [["Sn", "4e", 0, 0.2273, 0.25], ["Nb", "8f", 0.1699, 0.2407, 0.6749], ["O", "8f", 0.0729, 0.0804, 0.5929], ["O", "8f", 0.1435, 0.4602, 0.9269], ["O", "8f", 0.2191, 0.0609, 0.3508]], "relaxed_in": "r²SCAN", "starting_structure": "a measured one from the Crystallography Open Database"}, "ground_state": {"method": "r²SCAN", "program": "our DFT code", "energy_above_hull_meV_per_atom": 0, "magnetic_order": "none"}, "run_times": {"this_property": ["Our DFT code, r²SCAN DFPT permittivity and Born charges with their ground state (18 atoms, 100 k-points, 768-point k-mesh for the field's response in a reduced basis): 5.5 min on 16 vCPUs (AMD EPYC).", "pydefect, image-charge correction: 2 s on 4 vCPUs (Intel Xeon).", "Its runs, timed or not, include those on its reference."]}}